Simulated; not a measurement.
{"formula": "Eu(OH)Br·2H2O", "space_group": "P4/nmm", "property": "band gap", "method": {"name": "HSE06, without phonons or spin–orbit coupling", "program": "our DFT code", "known_error": "In our tests on three rock-salt chalcogenides of divalent europium, HSE06's gap was 1 to 1.5 eV narrower than the measured one, and we have no test on its other compounds."}, "notes": ["The least direct gap is taken within one spin.", "With divalent europium this gap depends on the code: VASP's is usually about 0.3 eV narrower than our DFT code's.", "HSE06 with spin–orbit coupling isn't set up here for magnets.", "The remaining notes are on the crystal's structure and ground state.", "r²SCAN can make the volume of a compound of divalent Eu 5% too small.", "r²SCAN puts europium's filled 4f states too high, so the real gap may be much wider than r²SCAN's.", "r²SCAN+rVV10 can choose the wrong magnetic order, or give one to a crystal that really has none."], "caution": "The crystal's structure or ground state is in some doubt; see the notes after the results.", "structure": {"origin_choice": 2, "cell": {"a": 4.366, "c": 11.215}, "sites": [["Eu", "2c", 0.25, 0.25, 0.1879], ["O", "2c", 0.25, 0.25, 0.5614], ["O", "4f", 0.75, 0.25, 0.3186], ["H", "2c", 0.25, 0.25, 0.4757], ["H", "8i", 0.25, 0.5667, 0.6267], ["Br", "2c", 0.25, 0.25, 0.9056]], "relaxed_in": "r²SCAN+rVV10", "starting_structure": "a calculated one from the Open Quantum Materials Database"}, "values": {"band_gap_eV": 3.37, "gap_type": "indirect, but nearly direct", "valence_top_at": "M", "conduction_bottom_at": "Γ", "least_direct_gap_eV": 3.39, "least_direct_gap_at": "Γ", "band_gap_with_spin_orbit_eV": null}, "ground_state": {"method": "r²SCAN+rVV10", "program": "our DFT code", "energy_above_hull_meV_per_atom": 0, "band_gap_eV": 1.15, "magnetic_order": "ferromagnetic", "kind_of_order_is_decided_in_this_method": false}, "notes_on_the_results": {"notes": ["Both edges belong to the majority spin.", "The remaining notes are on the crystal's structure and ground state.", "The magnetic order is undecided, since the lowest states are too close to rank with confidence.", "The gap depends on the order: in r²SCAN+rVV10 and on the same k-points, another state, with opposed spins and no net moment, has a gap that is 0.09 eV wider."]}, "run_times": {"this_property": ["Our DFT code, HSE06 single point with band energies (20 atoms, 36 k-points, bands at 3 k-points, spin-polarised): 14 s on 16 vCPUs (AMD EPYC)."]}}